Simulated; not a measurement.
{"formula": "SrZn2As2", "space_group": "P-3m1", "property": "point defect", "of": {"defect": "Li on Zn's site"}, "method": {"name": "r²SCAN supercell at one k-point, searched from several starting structures in PBEsol, corrected for its size, and set against HSE06's band edges", "program": "VASP 6.6.1, with our DFT code for the band edges and the permittivity, and pydefect 0.10.1 for the correction", "known_error": "Twenty-four acceptors' levels were 0.26 eV from measured ones on average, and mostly too deep; formation energies were 0.5 eV off for Schottky and Frenkel pairs, nearly all in halides, and a like calculation of neutral oxygen vacancies was 0.8 eV off."}, "notes": ["Charges from +1 to −1 were calculated, in a supercell of 50 atoms whose images lie 10.3 Å apart. There, at one mean-value k-point, away from Γ, VASP relaxed eight defect structures with PBEsol, and then, with r²SCAN, the best at each charge that the defect held. A relaxation stops, often at its first step in the second functional, once it is predicted to gain under 4 meV more in the first or 8 meV in the second, and that gain is counted. One that runs out of steps may have up to 50 meV left. The size correction (after Kumagai and Oba) uses a static permittivity of 17 to 20 by axis.", "Only the nearest neighbours are listed, so longer bonds may be left out."], "caution": "The crystal's structure or ground state is in some doubt; see the notes after the results.", "values": {"host_band_gap_eV": 1.14, "stable_charges": [0, -1], "transition_levels": [{"charges": "0/-1", "above_valence_band_eV": 0.01, "below_conduction_band_eV": 1.13, "kind": "shallow acceptor"}], "formation_energy_with_fermi_level_at_valence_band_top_eV": {"0": 0.09, "-1": 0.11}, "formation_energy_with_fermi_level_in_mid_gap_eV": -0.47, "growth_for_these_energies": {"favours_the_defect": "most", "chemical_potentials_from_elements_at_0_K_eV": {"Li": -1.11, "Zn": -0.66}, "in_equilibrium_with": ["solid Li₂SrAs₂ from Alexandria"]}}, "structure": {"cell": {"a": 4.214, "c": 7.271}, "sites": [["Sr", "1a", 0, 0, 0], ["Zn", "2d", "1/3", "2/3", 0.3713], ["As", "2d", "1/3", "2/3", 0.7278]], "relaxed_in": "r²SCAN", "starting_structure": "a calculated one from the Materials Project"}, "ground_state": {"method": "r²SCAN", "program": "our DFT code", "energy_above_hull_meV_per_atom": 0, "magnetic_order": "none"}, "notes_on_the_results": {"notes": ["Aligned by the mean electrostatic potential, HSE06's valence-band top lies 0.19 eV below r²SCAN's, and its conduction-band bottom 0.24 eV above r²SCAN's, whose gap is 0.71 eV with the supercell's settings. Unless it is said below, a deep level stays put while those edges move, so its depth changes by that edge's shift.", "The level (0/−1) is shallow: no deeper state of its hole was found by a search that began in PBEsol, and a hydrogen-like model with a calculated band mass of 0.37 free-electron masses binds it by roughly 0.015 eV.", "At a charge of −1, it has 4 As at 2.60 Å and 3 Zn at 2.93 to 2.96 Å, where Zn had 4 As at 2.54 to 2.59 Å and 3 Zn at 3.07 Å.", "With the Fermi level less than 1.04 eV below the conduction-band bottom its energy is below zero, so it would form until it had pushed the Fermi level back.", "The remaining notes are on the crystal's structure and ground state.", "Learned potentials relaxed some other structures of this formula and put them higher, and DFT didn't calculate them, so one may still be lower.", "At its size, the gap in r²SCAN is typically 20 to 40% too narrow, by our tests, and can be under half the real one."]}, "run_times": {"this_property": ["Our DFT code, r²SCAN single point (5 atoms, 144 k-points): 5 s on 4 vCPUs (Intel Xeon 6975P-C).", "Our DFT code, HSE06 single point with band energies (5 atoms, 196 k-points, bands at 2 k-points): 94 s on 16 vCPUs (AMD EPYC 7R43).", "Our DFT code, r²SCAN single point with band energies (5 atoms, 196 k-points, bands at 4 k-points): 3 s on 4 vCPUs (Intel Xeon 6975P-C).", "Our DFT code, r²SCAN DFPT Γ-point phonons, permittivity and Born charges with their ground state (5 atoms, 375 k-points, further k-points of its own for the field's response): 43 s on 16 vCPUs (AMD EPYC).", "pydefect, finite-size charge corrections, 7 runs: 3 to 4 s each on 4 vCPUs (AMD EPYC), summing to 27 s.", "Its runs, timed or not, include those on the perfect crystal, and any on an element, but not those behind its hull of competing phases."]}}